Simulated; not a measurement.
{"formula": "Sc2MgGa2", "space_group": "P4/mbm", "property": "shifts of the vibrations at Γ with pressure", "method": {"name": "harmonic modes at Γ, from force constants by perturbation theory in r²SCAN, in cells with 2% less and more volume, with the shape and atoms relaxed", "program": "The DFT code, with our own scripts for the modes and their slopes", "known_error": "In our only test on a metal, Sb, the slope was nearly twice the measured one, while in 14 insulators without moments, half of 62 measured slopes, all under 10 cm⁻¹ per GPa, were met within 0.4."}, "notes": ["A Grüneisen parameter is −d ln ν/d ln V, and a slope is that times the frequency over the bulk modulus, both at zero pressure and 0 K.", "In our tests, two codes' Grüneisen parameters differed by up to 0.15 for lines above 170 cm⁻¹, and mostly by up to 0.4 for those from 90 to 150, and none under 90 was compared. For a line near 90 cm⁻¹ that pressure softens fast, they were −5.9 and −4.4.", "In our tests on 20 non-magnetic metals in r²SCAN, 1.5 times the k-points along each axis changed the highest line's Grüneisen parameter by 3% or less in 18, and by 10 and 14% in the other two.", "The k-points can move a metal's low modes far: in our tests a denser mesh raised one by half in one metal, and made a large imaginary one real in another."], "caution": "Some of these results are doubtful; see the notes after them.", "structure": {"cell": {"a": 7.135, "c": 3.907}, "sites": [["Sc", "4g", 0.1732, 0.6732, 0], ["Mg", "2b", 0, 0, 0.5], ["Ga", "4h", 0.3754, 0.8754, 0.5]], "relaxed_in": "r²SCAN", "starting_structure": "a measured one from the Crystallography Open Database"}, "values": {"highest_mode_slope_cm-1_per_GPa": 5.4, "highest_mode_gruneisen_parameter": 1.55, "least_gruneisen_parameter_of_modes_from_50_cm-1": 0.4, "modes": [{"frequency_cm-1": 108, "symmetry": "A2g", "allowed_in": "neither Raman nor infrared", "gruneisen_parameter": 0.4, "slope_cm-1_per_GPa": 0.6, "kinetic_energy_and_motion": "Sc 59%, Ga 41%"}, {"frequency_cm-1": 124, "symmetry": "B1g", "allowed_in": "Raman", "gruneisen_parameter": 0.8, "slope_cm-1_per_GPa": 1.3, "kinetic_energy_and_motion": "Ga 52%, Sc 48%"}, {"frequency_cm-1": 124, "symmetry": "B1u", "allowed_in": "neither Raman nor infrared", "gruneisen_parameter": 1.9, "slope_cm-1_per_GPa": 3.2, "kinetic_energy_and_motion": "Ga 98%"}, {"frequency_cm-1": 129, "symmetry": "Eg", "allowed_in": "Raman", "gruneisen_parameter": 1.4, "slope_cm-1_per_GPa": 2.3, "kinetic_energy_and_motion": "Ga 92%"}, {"frequency_cm-1": 132, "symmetry": "Eu", "allowed_in": "infrared", "gruneisen_parameter": 1.1, "slope_cm-1_per_GPa": 1.9, "kinetic_energy_and_motion": "Ga 69%, Sc 22%"}, {"frequency_cm-1": 151, "symmetry": "Eu", "allowed_in": "infrared", "gruneisen_parameter": 1.4, "slope_cm-1_per_GPa": 2.9, "kinetic_energy_and_motion": "Sc 56%, Ga 37%"}, {"frequency_cm-1": 155, "symmetry": "A1g", "allowed_in": "Raman", "gruneisen_parameter": 1.1, "slope_cm-1_per_GPa": 2.2, "kinetic_energy_and_motion": "Ga 54%, Sc 46%"}, {"frequency_cm-1": 170, "symmetry": "A2u", "allowed_in": "infrared", "gruneisen_parameter": 1.17, "slope_cm-1_per_GPa": 2.6, "kinetic_energy_and_motion": "Mg 71%, Ga 25%"}, {"frequency_cm-1": 171, "symmetry": "B1g", "allowed_in": "Raman", "gruneisen_parameter": 1.37, "slope_cm-1_per_GPa": 3.1, "kinetic_energy_and_motion": "Sc 52%, Ga 48%"}, {"frequency_cm-1": 174, "symmetry": "A2g", "allowed_in": "neither Raman nor infrared", "gruneisen_parameter": 1.73, "slope_cm-1_per_GPa": 4.0, "kinetic_energy_and_motion": "Ga 59%, Sc 41%"}, {"frequency_cm-1": 175, "symmetry": "A1u", "allowed_in": "neither Raman nor infrared", "gruneisen_parameter": 1.07, "slope_cm-1_per_GPa": 2.5, "kinetic_energy_and_motion": "Mg 100%"}, {"frequency_cm-1": 187, "symmetry": "B2g", "allowed_in": "Raman", "gruneisen_parameter": 1.9, "slope_cm-1_per_GPa": 4.7, "kinetic_energy_and_motion": "Sc 99%"}, {"frequency_cm-1": 200, "symmetry": "Eg", "allowed_in": "Raman", "gruneisen_parameter": 1.86, "slope_cm-1_per_GPa": 4.9, "kinetic_energy_and_motion": "Sc 92%"}, {"frequency_cm-1": 206, "symmetry": "B1u", "allowed_in": "neither Raman nor infrared", "gruneisen_parameter": 1.63, "slope_cm-1_per_GPa": 4.4, "kinetic_energy_and_motion": "Sc 98%"}, {"frequency_cm-1": 206, "symmetry": "Eu", "allowed_in": "infrared", "gruneisen_parameter": 1.84, "slope_cm-1_per_GPa": 5.0, "kinetic_energy_and_motion": "Sc 69%, Ga 25%"}, {"frequency_cm-1": 216, "symmetry": "B2g", "allowed_in": "Raman", "gruneisen_parameter": 1.18, "slope_cm-1_per_GPa": 3.4, "kinetic_energy_and_motion": "Ga 99%"}, {"frequency_cm-1": 229, "symmetry": "A2u", "allowed_in": "infrared", "gruneisen_parameter": 1.76, "slope_cm-1_per_GPa": 5.3, "kinetic_energy_and_motion": "Sc 61%, Ga 20%, Mg 19%"}, {"frequency_cm-1": 254, "symmetry": "Eu", "allowed_in": "infrared", "gruneisen_parameter": 1.54, "slope_cm-1_per_GPa": 5.2, "kinetic_energy_and_motion": "Mg 87%"}, {"frequency_cm-1": 258, "symmetry": "A1g", "allowed_in": "Raman", "gruneisen_parameter": 1.72, "slope_cm-1_per_GPa": 5.9, "kinetic_energy_and_motion": "Sc 54%, Ga 46%"}, {"frequency_cm-1": 264, "symmetry": "Eu", "allowed_in": "infrared", "gruneisen_parameter": 1.55, "slope_cm-1_per_GPa": 5.4, "kinetic_energy_and_motion": "Mg 82%"}], "bulk_modulus_GPa": 75, "percent_change_of_axes_for_1_percent_of_volume": {"a": 0.3, "c": 0.4}}, "ground_state": {"method": "r²SCAN", "program": "dft", "energy_above_hull_meV_per_atom": 0, "magnetic_order": "none"}, "notes_on_the_results": {"notes": ["If it's really a metal, free electrons largely hide the infrared lines.", "A separate calculation of its harmonic spectrum, by frozen waves, found no imaginary mode at its own wavevectors."]}, "run_times": {"this_property": ["r²SCAN relaxation in a fixed cell, 7 runs (10 atoms, 448 k-points): from 8 s (1 step) to 21 s (4 steps) on 16 vCPUs, summing to 89 s.", "r²SCAN DFPT Γ-point phonons with their ground state, 3 runs (10 atoms, 448 k-points): 6.0 to 8.0 min each on 16 vCPUs (AMD EPYC), summing to 21 min.", "Together these used 5.9 vCPU-hours."]}}